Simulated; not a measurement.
{"formula": "Mg3WO6", "space_group": "R-3", "property": "Seebeck coefficient against doping and temperature", "of": {"carriers": "holes"}, "method": {"name": "Boltzmann equation at a constant relaxation time, on r²SCAN's bands with spin–orbit coupling", "program": "The DFT code and BoltzTraP2 26.3.1"}, "notes": ["BoltzTraP2 interpolated the bands from 104 k-points that symmetry leaves distinct, and misses further points near the edges by about 3 meV.", "Each mass is that of one parabolic band with as many holes and the same conductivity or Seebeck coefficient.", "The values without an axis are for grains of all orientations side by side.", "While one sign of carrier conducts, the coefficient depends on how the relaxation time changes with energy, and not on its length. The second set of values has scattering in proportion to the density of states, which in doped crystals missed measurements by more, nearly always falling short, and sometimes had the wrong sign.", "Doping only moves the Fermi level in the static crystal's bands, which is crude at 10²¹ per cm³. Phonon drag and polarons are left out, and whether the crystal can be so doped or so heated isn't calculated.", "The remaining notes are on the crystal's structure and ground state.", "In a wide-gap oxide of Ti, V, Nb, Ta, Mo or W, the gap in r²SCAN is typically 0 to 15% below the measured edge of absorption, by our tests.", "With spin–orbit coupling a gap in r²SCAN is usually too narrow, so it needn't be nearer the real one than the gap without."], "caution": "Some of these results are doubtful; see the notes after them.", "values": {"net_doping_per_cm3": [1e+18, 1e+19, 1e+20, 1e+21], "seebeck_coefficient_microvolt_per_K": {"300 K": [783, 585, 386, 181], "600 K": [814, 616, 417, 215], "900 K": [845, 647, 448, 249]}, "seebeck_coefficient_with_scattering_by_density_of_states_microvolt_per_K": {"300 K": [777, 579, 380, 178], "600 K": [806, 607, 408, 205], "900 K": [826, 628, 429, 228]}, "seebeck_coefficient_by_axis_microvolt_per_K": {"a": {"300 K": [794, 596, 396, 190], "600 K": [821, 622, 424, 221], "900 K": [850, 652, 453, 254]}, "c": {"300 K": [767, 568, 369, 166], "600 K": [803, 604, 406, 204], "900 K": [835, 637, 439, 240]}}, "conductivity_over_relaxation_time_1e18_per_ohm_m_s": {"300 K": [0.0039, 0.039, 0.4, 4.1], "600 K": [0.0035, 0.035, 0.35, 3.4], "900 K": [0.0028, 0.028, 0.28, 2.7]}, "conductivity_over_relaxation_time_by_axis_1e18_per_ohm_m_s": {"a": {"300 K": [0.0036, 0.036, 0.36, 3.9], "600 K": [0.0034, 0.034, 0.34, 3.3], "900 K": [0.0028, 0.028, 0.28, 2.7]}, "c": {"300 K": [0.0046, 0.046, 0.46, 4.5], "600 K": [0.0037, 0.037, 0.37, 3.5], "900 K": [0.0028, 0.028, 0.28, 2.6]}}, "fermi_level_below_the_valence_band_top_eV": {"300 K": [-0.18, -0.12, -0.06, 0.01], "600 K": [-0.4, -0.28, -0.16, -0.03], "900 K": [-0.63, -0.45, -0.28, -0.09]}, "conductivity_mass_in_electron_masses": {"300 K": [7.2, 7.2, 7.1, 6.9], "600 K": [8.1, 8.1, 8.1, 8.3], "900 K": [10, 10, 10, 11]}, "seebeck_mass_in_electron_masses": {"300 K": [9.4, 9.4, 9.3, 8.1], "600 K": [6.0, 6.0, 6.0, 5.5], "900 K": [5.1, 5.1, 5.1, 4.9]}, "highest_power_factor_over_relaxation_time_1e10_W_per_m_K2_s": {"300 K": 13, "600 K": 16, "900 K": 17}, "doping_at_that_power_factor_per_cm3": {"300 K": 1e+21, "600 K": 1e+21, "900 K": 1e+21}, "seebeck_coefficient_at_that_power_factor_microvolt_per_K": {"300 K": 181, "600 K": 215, "900 K": 249}, "gap_of_these_bands_eV": 3.66}, "structure": {"cell": {"a": 8.619, "c": 10.155}, "sites": [["Mg", "18f", 0.0423, 0.2698, 0.2075], ["W", "3a", 0, 0, 0], ["W", "3b", 0, 0, 0.5], ["O", "18f", 0.0211, 0.1862, 0.8859], ["O", "18f", 0.0248, 0.1979, 0.3974]], "relaxed_in": "r²SCAN", "starting_structure": "a calculated one from the Alexandria database"}, "ground_state": {"method": "r²SCAN", "program": "dft", "energy_above_hull_meV_per_atom": 33, "magnetic_order": "none"}, "notes_on_the_results": {"notes": ["The holes are so heavy that they may hop rather than move in bands, which the calculation assumes.", "The bands have a gap of 3.66 eV, against a gap of 3.76 eV without spin–orbit coupling.", "Within 0.3 eV of their top, the valence bands have maxima at the zone-boundary point k = (0, 1, 0.5) (one valley), at a point near k = (0.5, −0.23, 0.23) (6 valleys, 0.18 eV lower), at Γ (one valley, 0.24 eV lower) and at a point near k = (0.55, −0.05, 0.05) (6 valleys, 0.26 eV lower). Here k is in the reciprocal axes of the conventional cell. Valleys with a barrier of under 15 meV between them count as one.", "The highest power factor is sought among the dopings of 10¹⁷ to 10²¹ per cm³ that give the coefficient the carriers' own sign, and leave the Fermi level within 0.5 eV of the gap. At 300, 600 and 900 K it is still rising at one of those limits."], "on_the_method": {"known_error": "In our only tests with gaps over 1 eV in r²SCAN, on three oxides and TiCoSb, whose gaps reach 2.2 eV, it fell short of all 14 measured coefficients, typically by a third."}}, "run_times": {"this_property": ["r²SCAN+SOC single point with band energies, 2 runs (20 atoms, 54 k-points): 22 s (bands at 35 k-points) and 41 s (bands at 109 k-points) on 16 vCPUs (AMD EPYC).", "BoltzTraP2, band interpolation and Boltzmann transport (20 atoms, 20 bands, 104 irreducible k-points): 6 s on 4 vCPUs (AMD EPYC).", "BoltzTraP2, band interpolation and search for valleys (20 atoms, 20 bands, 104 irreducible k-points): 2 s on 4 vCPUs (AMD EPYC).", "Together these used 17 vCPU-minutes."]}}